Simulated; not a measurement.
{"formula": "Be2Ge2As3P", "space_group": "C2", "property": "Raman spectrum", "method": {"name": "harmonic modes at Γ, from force constants, Born charges and Raman tensors by perturbation theory in r²SCAN, with Placzek's formula for a powder's areas at 532 nm and 300 K, off resonance", "program": "The DFT code, with our own scripts for the modes, their symmetries and their areas", "known_error": "In our tests on 40 insulators, half of 110 measured Raman lines were met within 1.4%, and nine in ten within 7%; the line of largest area was the one that is measured strongest in 8 of 10 crystals (whose spectra we took from memory), and no efficiency was set against a measured one."}, "notes": ["Strongest means of largest area. Widths aren't calculated, and a narrow line may stand taller.", "Stability away from Γ wasn't calculated."], "caution": "Some of these results are doubtful; see the notes after them.", "structure": {"cell": {"a": 11.984, "b": 5.35, "c": 5.342, "beta": 116.46}, "sites": [["Be", "4c", 0.1216, 0, 0.8631], ["Ge", "4c", 0.1235, 0.4864, 0.379], ["As", "2a", 0, 0.7696, 0], ["As", "4c", 0.2501, 0.2428, 0.2199], ["P", "2b", 0, 0.2189, 0.5]], "relaxed_in": "r²SCAN", "starting_structure": "a calculated one from the Open Quantum Materials Database"}, "values": {"lines_allowed_by_symmetry": 21, "strongest_line_cm-1": 222, "strongest_line_percent_of_area": 26, "strongest_line_efficiency_1e-9_per_cm_per_sr": 5700, "total_efficiency_1e-9_per_cm_per_sr": 22000, "lines": [{"frequency_cm-1": 113, "symmetry": "A", "area_percent_of_strongest": "<1", "kinetic_energy_and_motion": "As 51%, Ge 43%"}, {"frequency_cm-1": 114, "symmetry": "B", "area_percent_of_strongest": "<1", "kinetic_energy_and_motion": "As 50%, Ge 43%"}, {"frequency_cm-1": 152, "symmetry": "A", "area_percent_of_strongest": 27, "kinetic_energy_and_motion": "As 78%, Ge 17%"}, {"frequency_cm-1": 157, "symmetry": "B", "area_percent_of_strongest": 16, "kinetic_energy_and_motion": "As 62%, Ge 30%"}, {"frequency_cm-1": 157, "symmetry": "A", "area_percent_of_strongest": 11, "kinetic_energy_and_motion": "As 52%, Ge 40%"}, {"frequency_cm-1": 173, "symmetry": "B", "area_percent_of_strongest": 22, "kinetic_energy_and_motion": "As 70%"}, {"frequency_cm-1": 222, "symmetry": "A", "area_percent_of_strongest": 100, "kinetic_energy_and_motion": "As 68%, Ge 20%"}, {"frequency_cm-1": 228, "symmetry": "B", "area_percent_of_strongest": 3, "kinetic_energy_and_motion": "As 70%, P 16%"}, {"frequency_cm-1": 267, "symmetry": "B", "area_percent_of_strongest": 2, "kinetic_energy_and_motion": "As 40%, Ge 32%, P 24%"}, {"frequency_cm-1": 269, "symmetry": "A", "area_percent_of_strongest": 1, "kinetic_energy_and_motion": "Ge 58%, As 41%"}, {"frequency_cm-1": 274, "symmetry": "B", "area_percent_of_strongest": 7, "kinetic_energy_and_motion": "Ge 42%, As 34%, P 19%"}, {"frequency_cm-1": 278, "symmetry": "B", "area_percent_of_strongest": 31, "kinetic_energy_and_motion": "As 50%, Ge 41%"}, {"frequency_cm-1": 280, "symmetry": "A", "area_percent_of_strongest": 12, "kinetic_energy_and_motion": "Ge 56%, As 43%"}, {"frequency_cm-1": 336, "symmetry": "A", "area_percent_of_strongest": 7, "kinetic_energy_and_motion": "P 61%, Ge 29%"}, {"frequency_cm-1": 366, "symmetry": "B", "area_percent_of_strongest": 17, "kinetic_energy_and_motion": "P 77%, Ge 20%"}, {"frequency_cm-1": 488, "symmetry": "B", "area_percent_of_strongest": 15, "kinetic_energy_and_motion": "Be 96%; stretches Be–As"}, {"frequency_cm-1": 491, "symmetry": "A", "area_percent_of_strongest": 8, "kinetic_energy_and_motion": "Be 93%; stretches Be–As"}, {"frequency_cm-1": 524, "symmetry": "B", "area_percent_of_strongest": 42, "kinetic_energy_and_motion": "Be 89%; stretches Be–As"}, {"frequency_cm-1": 526, "symmetry": "A", "area_percent_of_strongest": 40, "kinetic_energy_and_motion": "Be 91%; stretches Be–As"}, {"frequency_cm-1": 562, "symmetry": "A", "area_percent_of_strongest": 15, "kinetic_energy_and_motion": "Be 92%; stretches Be–As and Be–P"}, {"frequency_cm-1": 570, "symmetry": "B", "area_percent_of_strongest": 11, "kinetic_energy_and_motion": "Be 81%, P 16%; stretches Be–P"}], "optical_modes_by_where_symmetry_allows_them": {"Raman and infrared": "10A + 11B"}, "mean_electronic_permittivity": 10.75}, "ground_state": {"method": "r²SCAN", "program": "dft", "energy_above_hull_meV_per_atom": 3, "magnetic_order": "none"}, "notes_on_the_results": {"notes": ["With a least direct gap of only 1.36 eV in r²SCAN, the Raman strengths are rough, and in our test a gap of 1.2 eV gave ZnO the wrong strongest line. They grow fast as a gap narrows, so any error in the gap shows in them, and a laser of 2.33 eV that is near the real gap, or above it, gives other strengths, by resonance.", "Polar modes are given at their transverse frequencies, with only the Raman area that is scattered within about 15 cm⁻¹ of those. Their longitudinal and oblique waves scatter at other frequencies, up to 579 cm⁻¹, and are left out of the lines, the total and the shares.", "The remaining notes are on the crystal's structure and ground state.", "At its size, the gap in r²SCAN is typically 20 to 40% too narrow, by our tests, and can be under half the real one."]}, "run_times": {"this_property": ["r²SCAN DFPT Γ-point phonons, permittivity and Born charges with their ground state (8 atoms, 128 k-points, 432-point k-mesh for the density and further k-points of its own for the field's response): 1.8 min on 16 vCPUs (AMD EPYC).", "r²SCAN DFPT Raman tensors and χ⁽²⁾ with their ground state (8 atoms, 5×5×5 k-mesh, 10×10×10 k-mesh for the density and further k-points of its own for the field's response): 11 min on 16 vCPUs (AMD EPYC).", "Together these used 3.3 vCPU-hours."]}}